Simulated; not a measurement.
{"formula": "KTl2CuCl5", "space_group": "Ibam", "property": "band gap", "method": {"name": "HSE06, without phonons or spin–orbit coupling, but for the values that name the coupling", "program": "dft", "known_error": "In our tests on 44 magnetic insulators of 3d metals, HSE06 missed the measured gap, mostly an edge of absorption, by 0.7 eV on average, and was usually too wide."}, "notes": ["HSE06's band edges were sought on its k-mesh, at points where the ground state's bands lie at or near their edges, and where its own levels pointed to a narrower gap. So a place that symmetry doesn't fix is usually taken from those bands, and is only rough.", "That is with the moments along c, and is only an estimate, since a magnet's band edges may be other states in the two methods.", "Coordinates of k are in the reciprocal axes of the conventional cell.", "The remaining notes are on the crystal's structure and ground state.", "r²SCAN binds monovalent Cu in halides too weakly against divalent Cu and the metal, by 0.3 to 0.5 eV for each Cu atom in our tests against measurement. So it makes the real CuCl, CuBr and CuI unstable, and halides with less Cu too stable.", "r²SCAN+rVV10 can choose the wrong magnetic order, or give one to a crystal that really has none."], "caution": "The crystal's structure or ground state is in some doubt; see the notes after the results.", "structure": {"cell": {"a": 7.973, "b": 8.267, "c": 14.566}, "sites": [["K", "4a", 0, 0, 0.25], ["Tl", "8j", 0.158, 0.3387, 0], ["Cu", "4b", 0.5, 0, 0.25], ["Cl", "4c", 0, 0, 0], ["Cl", "16k", 0.1339, 0.3329, 0.3467]], "relaxed_in": "r²SCAN+rVV10", "starting_structure": "a calculated one from the Alexandria database"}, "values": {"band_gap_eV": 1.09, "gap_type": "indirect, but nearly direct", "valence_top_at": "Γ", "conduction_bottom_at": "near k = (0.01, 0.35, 0.02)", "least_direct_gap_eV": 1.1, "least_direct_gap_at": "Γ", "band_gap_with_spin_orbit_eV": 1.07, "sizes_of_the_largest_moments_within_atomic_spheres_μB": {"Cu": 0.67}}, "ground_state": {"method": "r²SCAN+rVV10", "program": "dft", "energy_above_hull_meV_per_atom": 27, "band_gap_eV": 0.18, "band_gap_with_spin_orbit_eV": 0.16, "magnetic_order": "antiferromagnetic"}, "notes_on_the_results": {"notes": ["At their nearest, the two edges' k-points lie 0.26 Å⁻¹ apart.", "The gap with spin–orbit coupling is HSE06's, less the 0.02 eV that the coupling takes from the gap in r²SCAN+rVV10 on this structure.", "The coupling changes the ground state's gap by at most a third, and on average narrows its direct gaps by under a third of the least one, so the bands are taken not to be inverted by it.", "The remaining notes are on the crystal's structure and ground state.", "The crystal's relaxation began in space group I4/mcm with 18 atoms in the primitive cell, and didn't keep that symmetry.", "Against the structure on which the magnetic orders were first compared, the lowest one's relaxation strains the crystal by up to 2.2% and shifts atoms by up to 0.20 Å."]}, "run_times": {"this_property": ["HSE06 single point with band energies, 2 runs (18 atoms, 3×3×3 k-mesh, spin-polarised): 99 s (bands at 7 k-points) and 2.3 min (bands at 9 k-points) on 32 vCPUs (Intel Xeon)."]}}